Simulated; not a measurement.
{"formula": "CuGaS2", "space_group": "I-42d", "property": "each d shell's own U and V, and the gap and moments with them", "method": {"name": "linear response for U and V, starting from the crystal as relaxed in r²SCAN", "program": "dft", "settings": {"element": "Cu"}, "run_in": "PBEsol+U+V", "as_run": ["Linear response in the DFT code, in PBEsol, gives this crystal no U. Cu has a full d shell, with every orbital at least 97% filled, and a full shell barely responds to a shift of its levels, so that a U from it would mean nothing."], "in_general": "U, the repulsion within a d shell, and V, that with the ligands' p shells, come from their occupations' response to shifted levels, self-consistently in PBEsol, on the ground state's structure and magnetic order. A U belongs to its functional and orbitals, here the 2+ ions'. Gaps missed measured ones by 0.7 eV on average. A 3d oxide's valence top can be falsely O p, as in LiCoO₂. The DFT code calculates the states, their responses and each U and V. Our own scripts take means, gaps and orbitals' shares from its outputs, and the middle of any V that it gives only as a range."}, "structure": {"cell": {"a": 5.319, "c": 10.513}, "sites": [["Cu", "4a", 0, 0, 0], ["Ga", "4b", 0, 0, 0.5], ["S", "8d", 0.2501, 0.25, 0.125]], "relaxed_in": "r²SCAN", "starting_structure": "a measured one from the Crystallography Open Database"}, "values": {"mean_U_by_linear_response_in_eV": null, "mean_V_to_the_ligands_by_linear_response_in_eV": null, "band_gap_by_PBEsol+U+V_in_eV": null, "largest_moment_of_an_atom_by_PBEsol+U+V_in_μB": null, "d_share_of_the_valence-band_top_by_PBEsol+U+V_in_%": null}, "notes_on_the_results": {"notes": ["Linear response in the DFT code, in PBEsol, gives this crystal no U. Cu has a full d shell, with every orbital at least 97% filled, and a full shell barely responds to a shift of its levels, so that a U from it would mean nothing."]}, "run_times": {"this_calculation": ["PBEsol+U+V ground state (8 atoms, 3×3×3 k-mesh): 3 s on 4 vCPUs (AMD EPYC)."]}}